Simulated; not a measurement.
{"material": "amorphous Al₆₁Si₂₅Ti₁₄ oxide", "nominal_atomic_percent": {"Al": 22.63, "O": 62.89, "Si": 9.28, "Ti": 5.19}, "how_its_cells_were_made": "The learned potential PET-MAD-S 1.6 cooled 6 melts of about 97 atoms (starting temperature 3300 to 4200 K) at 72 to 92 K/ps, with its pressure corrected to DFT's, to 45% of their starting temperature, and then to 300 K in a few ps. VASP, in r²SCAN+rVV10 without spin, then relaxed each glass's atoms and volume at 0 K. Springs kept the hot anions from pairing. So fast a quench leaves more disorder than a real glass has, and the composition may really crystallise or unmix.", "cell": "Number 1 of 6. One cell's values scatter about the glass's.", "atoms_in_the_cell": {"Al": 22, "O": 61, "Si": 9, "Ti": 5}, "structure": {"method": "A learned potential's quench, last relaxed in r²SCAN+rVV10 by our DFT code.", "cubic_cell_side_angstrom": 10.313, "positions_angstrom": {"Al": [[8.25, 4.72, 3.5], [1.34, 3.06, 8.81], [7.04, 8.61, 7.47], [2.88, 4.61, 0.99], [1.78, 7.22, 2.63], [7.85, 0.59, 6.31], [10.15, 8.56, 7.33], [5.23, 0.08, 5.43], [2.58, 4.6, 7.15], [7.52, 4.41, 0.58], [8.42, 9.44, 10.2], [8.26, 6.11, 6.36], [5.14, 6.4, 2.48], [3.77, 0.02, 9.8], [3.93, 2.56, 4.87], [3.01, 7.63, 7.77], [9.18, 8.91, 2.99], [0.29, 6.2, 8.65], [4.71, 5.11, 8.94], [0.21, 4.34, 1.24], [0.7, 0.26, 9.05], [9.37, 6.81, 1.29]], "O": [[5.64, 7.2, 0.94], [3.24, 3.39, 8.4], [6.21, 6.55, 3.77], [1.26, 1.19, 4.79], [7.82, 3.36, 9.27], [3.61, 5.93, 7.65], [7.91, 8.64, 4.12], [1.48, 3.83, 0.08], [0.03, 7.62, 2.63], [1.33, 2.36, 7.17], [0.38, 3.83, 4.48], [9.54, 0.33, 3.06], [3.76, 8.63, 9.05], [7.15, 8.47, 9.3], [1.67, 5.26, 2.19], [9.92, 9.26, 9.34], [0.03, 5.96, 0.05], [5.7, 4.11, 0.15], [9.41, 1.36, 5.77], [8.06, 0.82, 0.0], [3.06, 4.07, 5.58], [8.49, 8.46, 1.33], [3.02, 8.32, 6.18], [6.81, 0.91, 4.82], [1.91, 6.49, 4.46], [3.57, 5.81, 10.2], [6.89, 7.37, 6.19], [7.86, 6.12, 0.22], [4.24, 4.9, 2.31], [9.0, 3.27, 0.88], [2.2, 0.76, 9.65], [8.62, 5.78, 4.75], [7.35, 1.89, 7.32], [5.51, 3.14, 4.23], [8.24, 2.89, 3.82], [10.19, 1.91, 9.24], [4.11, 0.74, 4.2], [6.88, 4.5, 2.26], [0.34, 8.29, 5.63], [0.76, 2.58, 2.2], [1.29, 7.56, 8.13], [5.3, 8.89, 4.43], [1.02, 4.73, 7.96], [6.27, 1.86, 2.25], [2.84, 2.94, 3.52], [4.35, 1.72, 6.44], [4.22, 9.58, 1.06], [5.96, 6.32, 8.75], [6.09, 9.9, 6.85], [2.13, 8.83, 3.74], [3.71, 7.47, 2.5], [1.94, 7.84, 0.89], [2.46, 0.56, 2.24], [7.77, 4.6, 7.01], [9.24, 6.89, 7.64], [4.79, 1.22, 9.05], [8.54, 9.45, 7.08], [9.31, 5.26, 2.21], [5.53, 3.63, 7.93], [0.78, 10.23, 7.3], [3.46, 2.82, 1.17]], "Si": [[8.77, 2.19, 10.0], [4.47, 2.31, 7.96], [6.59, 7.87, 4.59], [0.66, 1.21, 6.3], [2.33, 2.13, 2.19], [1.83, 8.02, 5.15], [6.75, 2.16, 3.79], [6.64, 7.04, 9.99], [7.17, 3.38, 7.74]], "Ti": [[3.61, 7.74, 0.49], [3.64, 9.67, 2.96], [10.07, 1.81, 3.84], [1.85, 4.57, 4.11], [5.3, 3.42, 1.83]]}}, "density": {"method": "The volume that VASP's r²SCAN+rVV10 gave after the learned potential's quench.", "known_error": "It was 4% from the measured density (root mean square) in 45 oxide glasses and dense films.", "g_per_cm3": 3.12}, "thermal_conductivity": {"method": "Calculated by the harmonic theory of Allen and Feldman, in r²SCAN+rVV10 without spin, by our plane-wave PAW DFT code. That relaxed the cell's atoms again at its volume, to 0.003 eV/Å, and found its force constants by perturbation theory, at 500 eV and Γ. They were interpolated to 4×4×4 wavevectors, with the long-ranged forces of the Born charges. A mode's diffusivity sums its couplings to the others by the heat flux, and we gave that sum's delta function a Gaussian's standard deviation of 1.5 meV, which is four spacings of the lower half of the modes. The modes have Bose–Einstein statistics, and the structure is frozen at every temperature. Anharmonicity, the long free paths of sound waves, any electrons' heat and a film's interfaces are left out.", "known_error": "It usually reads low, and it failed its check on films. For about 55 bulk oxide glasses at room temperature, it gave a median 0.8 of the measured value, and 0.65 to 1.1 for eight in ten. About a quarter of those were measured as diffusivities, which we multiplied by our own heat capacities. For 19 oxide and nitride films the median was 0.8 too, but that range was 0.5 to 1.6, and it predicted the changes between one laboratory's films no better than assuming none. In–Zn and In–Ga–Zn oxides read 0.45 to 0.75, and no oxide of Hf or Zr could be checked. Other temperatures are nearly unchecked, and the cold values can be much lower still, as Si₃N₄'s was at 100 K.", "at_300_k_w_per_m_k": 1.17, "along_x_y_and_z_at_300_k_w_per_m_k": [1.06, 1.28, 1.17], "by_temperature_w_per_m_k": {"100 K": 0.478, "150 K": 0.73, "200 K": 0.921, "250 K": 1.06, "300 K": 1.17, "400 K": 1.31, "500 K": 1.39, "600 K": 1.44}}, "dielectric_response": {"method": "Perturbation theory in r²SCAN+rVV10 by our DFT code, on a shifted 2×2×2 mesh, with the ions' part from the harmonic modes at Γ. One soft mode can dominate that part in a cell.", "known_error": "These weren't themselves checked against measurements. In 356 oxide cells both constants were a median 2% above those of a method in VASP, whose static constant erred by about 25% against measured oxides. That one was 1.6 to 1.8 times too high for five of nine films with much La or Zr, and only 0.4 to 0.6 of the four highest measured constants, those of Nb₂O₅, SrTa₂O₆, LaLuO₃ and a bismuth borate.", "electronic_dielectric_constant": 3.01, "static_dielectric_constant": 8.77, "mean_born_charges_e": {"Al": 2.87, "O": -1.85, "Si": 3.29, "Ti": 4.04}}, "run_times": ["r²SCAN+rVV10 relaxation, perturbation theory with a field and Allen–Feldman sums in our DFT code (97 atoms): 372 s on 16 vCPUs (AMD EPYC)."]}